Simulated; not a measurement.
{"formula": "La8GeAs5", "space_group": "I-4", "property": "orbital make-up of the electronic states", "method": {"name": "r²SCAN+rVV10, with Löwdin's projections of the states", "program": "our DFT code", "known_error": "In our tests on 61 crystals, our DFT code and VASP agreed within 0.05 eV on a centre and 1 point on a share nine times in ten, but another choice of orbitals often changes a share by 10 to 60% of itself, and typically moves a centre by 0.1 eV, or by 0.3 for an early metal's d and 0.7 for a metal's p."}, "notes": ["Our DFT code projects the states on free atoms' orbitals, made orthogonal by Löwdin's method, and our own script averages over energy, so counts and shares are approximate.", "A shell's centre is the mean energy of the middle 80% of its filled states, over all its element's atoms, and its marks are the means around their 10% and 90% points. Its count includes its share of the bonds, so a formally empty shell has one too.", "Energies are from the Fermi level, and states are counted down to −12 eV, or −17 for La 5d, Ge 4s, Ge 4p, As 4s and As 4p. A shell may have gaps between its marks, so its centre is a mean and needn't be a level. Weight in a distant band can pull a mark far out, and the centre too.", "Densities of states are of both spins, and are converged to about 5%, except beside narrow peaks and in dips. Those at the Fermi level are averaged over about 0.1 eV, so beside a steep edge they take in its tail.", "The rest of the states lies in shells that aren't named, such as most elements' outer s, or in no orbital, as between the atoms. Most metals' empty p shells aren't projected on, so their neighbours' counts and shares take in part of that weight.", "The d shell of La is wide enough to take in part of the neighbours' states, so its weight in the filled states and at the Fermi level can be too high.", "The f shell of La is empty in the free atom, so its count is mixed in from other states, and its weight in the filled states and at the Fermi level depends much on the projection."], "structure": {"cell": {"a": 9.211, "c": 9.203}, "sites": [["La", "8g", 0.0649, 0.3193, 0.9417], ["La", "8g", 0.0682, 0.1824, 0.3064], ["Ge", "2a", 0, 0, 0], ["As", "2c", 0, 0.5, 0.25], ["As", "8g", 0.1259, 0.2478, 0.625]], "relaxed_in": "r²SCAN+rVV10", "starting_structure": "a calculated one from the Alexandria database"}, "values": {"filled_shells": {"La 5d": {"electrons_per_atom": 2.1, "centre_eV": null, "lower_mark_eV": null, "upper_mark_eV": -0.1}, "La 4f": {"electrons_per_atom": 0.2, "centre_eV": -1.84, "lower_mark_eV": -4.6, "upper_mark_eV": -0.1}, "Ge 4s": {"electrons_per_atom": 1.3, "centre_eV": -7.86, "lower_mark_eV": -7.9, "upper_mark_eV": -7.5}, "Ge 4p": {"electrons_per_atom": 2.9, "centre_eV": -1.6, "lower_mark_eV": -2.9, "upper_mark_eV": -1.2}, "As 4s": {"electrons_per_atom": 1.5, "centre_eV": -10.61, "lower_mark_eV": -10.8, "upper_mark_eV": -10.4}, "As 4p": {"electrons_per_atom": 3.7, "centre_eV": -2.75, "lower_mark_eV": -3.7, "upper_mark_eV": -1.9}}, "states_at_the_fermi_level_per_eV_per_atom": 1.04, "mean_states_per_eV_per_atom_in_ranges_from_the_fermi_level": {"−1.5 to 0 eV": 0.42, "−0.3 to 0 eV": 1.05, "0 to 0.3 eV": 0.95, "0 to 1.5 eV": 0.95}, "shares_at_the_fermi_level_percent": {"La 5d": 80, "La 4f": 8, "As 4p": 5, "Ge 4p": 2, "the rest": 5}, "states_at_the_fermi_level_per_eV_per_atom_of_its_element": {"La 5d": 1.45, "La 4f": 0.15, "Ge 4s": 0.011, "Ge 4p": 0.26, "As 4s": 0.009, "As 4p": 0.15}}, "ground_state": {"method": "r²SCAN+rVV10", "program": "our DFT code", "energy_above_hull_meV_per_atom": 18, "magnetic_order": "none"}, "notes_on_the_results": {"notes": ["Part of La 5d lies far down, among the s bands, which pull its lower mark down to −7.0 eV, and can pull its centre too, which comes out at −2.21 eV, so neither is given as a value.", "Within 1.5 eV of the Fermi level the density of states, per eV and atom and averaged over about 0.1 eV, is highest (1.74) at the upper end of that range. Unaveraged, it is under 0.002, as in a gap or a very light band, from about −0.98 to −0.68 eV."]}, "run_times": {"this_property": ["Our DFT code, r²SCAN+rVV10 single point with density of states (14 atoms, 6×6×6 k-mesh, 10×10×10 k-mesh for the density of states): 2.0 min on 16 vCPUs (AMD EPYC)."]}}